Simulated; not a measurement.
{"material": "ScNi₂Ga on Ga₂AsSb(110)", "family": "metallic compounds on III–V and II–VI semiconductors", "design": {"semiconductor": "Ga2AsSb", "face": "(110)", "contact": "ScNi2Ga"}, "name": "ScNi₂Ga on Ga₂AsSb(110)", "semiconductor": "Ga2AsSb", "semiconductor_face": "(110)", "contact": "ScNi2Ga", "contact_structure": "relaxed from COD 1523490", "contact_space_group": "Fm-3m", "spin": "none, so any magnetic order is left out", "terminating_element": null, "segregated_element": null, "method": "Periodic cells of alternating semiconductor and contact, each with two interfaces and its own orientation of the contact, which takes the strain. The learned potential PET-MAD chose each cell's endings and arrangement. Our DFT code then relaxed all but the semiconductor's middle in r²SCAN (PAW, 480 eV). A barrier joins r²SCAN's Fermi level to the bulk's HSE06 band edges through the electrostatic potential in that middle, with spin–orbit coupling in the valence edge. It and the interface energy are means of the cell's two interfaces. The interface energy is against the bulk semiconductor and the strained contact, whose strain energy is the learned potential's, at the chemical potentials given, which are in the middle of any range that is left free, and against the pure element for any added atoms. That with no reservoir has each cell at the potentials that favour it least, of those that the two crystals allow with the difference between the two mixed elements held as given. A relaxation has settled once its forces are under 0.12 eV/Å and the next step promises under 0.03 eV, or once they are under 0.35 eV/Å and two steps have gained under 0.03 eV.", "check_against_measurements": {"summary": "This method failed its comparison with measurements on such contacts. Against 47 published barriers of cleanly laid contacts on III–V crystals, nearly all pure metals and two on an antimony-covered face, it was 0.30 eV off (root mean square), and 0.19 eV too low on average. The difference between two contacts on one crystal was 0.22 eV off, which is worse than the 0.17 eV of predicting none, though the difference between two semiconductors under one metal did beat that. These compounds, the ordered alloys and interface energies are unchecked. So these values are this method's, and aren't known to be a real contact's.", "properties": {}}, "notes": ["arsenic's chemical potential is against its layers as r²SCAN relaxed them, which lie much further apart than in grey arsenic", "every interface is clean and at 0 K; the search lets the outer 3 to 4 Å of each crystal mix, which for a reactive metal can take up most or all of the contact, as that may be only 11 Å thick", "the search is short and can miss the lowest arrangement, and the barriers have no image lowering or band bending", "the k-mesh is shifted to leave out the zone's centre, so states at a band's very edge aren't sampled; a negative barrier means that the Fermi level lies in the band, and its size is rough", "VASP supplied the band edges' small steps from the k-mesh to the true extrema, and the spin–orbit shift", "the two mixed elements' chemical potentials differ as the energies of formation of GaAs and GaSb do, or as nearly as the contact allows", "Ga₂AsSb is an ordered crystal, which stands for the alloy with equal parts", "a parent compound's calculated gap is 0.2 to 0.4 eV too narrow, so this crystal's is probably narrower than the real alloy's"], "caution": "Some of these results are doubtful; see the notes after them.", "electron_barrier_eV": -0.11, "hole_barrier_eV": 0.52, "hse06_band_gap_eV": 0.41, "interface_energy_J_per_m2": 0.25, "interface_energy_with_no_reservoir_J_per_m2": 0.8, "values_are": "means over the cells", "cells_without_a_result": 0, "barrier_standard_error_eV": 0.08, "barrier_standard_error_is": "from the 0.14 eV by which such a contact's cells usually scatter", "chemical_potentials_against_the_elements_eV": {"Ga": -0.2, "As": -0.63, "Sb": -0.2, "Sc": -1.04, "Ni": -0.52}, "cells": [{"contact_face": "(110)", "contact_strains_percent": [-1.4, -1.4], "area_angstrom2": 49.3, "formula": "As12Ga40Ni24Sb14Sc15", "electron_barrier_eV": -0.11, "hole_barrier_eV": 0.52, "interface_energy_J_per_m2": 0.12, "k_mesh": [4, 4, 1], "largest_force_eV_per_angstrom": 0.05, "relaxation_settled": true, "thickest_mixed_layer_angstrom": 1.4, "contact_atoms": 53, "contact_atoms_over_3.6_angstrom_from_the_semiconductors": 36, "structure_from_the_learned_potential": {"lattice_angstrom": [[4.176, 5.905, 0.0], [-4.176, 5.905, 0.0], [0.143, 0.041, 42.43]], "species": ["Ga", "Ga", "Ni", "Ni", "Ni", "Sc", "Sc", "Ni", "Ga", "Ni", "Ga", "Sc", "Sc", "Ga", "Sc", "Sb", "Ga", "Sb", "As", "As", "Ga", "Ga", "Ga", "Ga", "Sb", "Sb", "As", "Ga", "As", "Ga", "Ga", "Sb", "Ga", "Sb", "As", "Ga", "As", "Ga", "Ga", "Sb", "Ga", "Sb", "As", "Ga", "As", "Ga", "Ga", "Sb", "Ga", "Sb", "As", "As", "Ga", "Ga", "Ga", "Ga", "Sb", "Sb", "As", "As", "Ga", "Ga", "Ga", "Ga", "Sb", "Sb", "Ni", "Sc", "Sc", "Ga", "Ga", "Ni", "Ni", "Ni", "Ni", "Sc", "Sc", "Ga", "Ga", "Ni", "Ni", "Ni", "Ni", "Sc", "Sc", "Ni", "Ni", "Ga", "Ga", "Ni", "Ni", "Sc", "Sc", "Ni", "Ni", "Ga", "Ga", "Ni", "Ni", "Sc", "Sc", "Ni", "Ni", "Ga", "Ga"], "cartesian_positions_angstrom": [[1.949, 7.555, -15.995], [-2.233, 7.53, -15.922], [-0.159, 6.1, -15.978], [-0.14, 12.031, -15.924], [-0.102, 3.026, -15.938], [1.97, 4.658, -15.829], [-2.265, 4.585, -15.74], [-0.186, 8.902, -15.856], [-0.041, 4.549, -13.975], [-2.207, 8.93, -13.856], [-0.283, 10.465, -13.769], [-0.194, 1.589, -13.709], [-0.019, 7.397, -13.699], [-2.181, 3.604, -13.143], [1.591, 4.58, -11.762], [-2.06, 7.481, -11.663], [0.078, 11.685, -11.461], [1.906, 7.461, -11.429], [0.018, 4.535, -9.472], [-0.044, 10.36, -9.358], [2.135, 9.065, -9.365], [-2.161, 8.896, -9.358], [0.047, 5.76, -7.331], [-0.032, 11.744, -7.278], [2.073, 7.418, -7.318], [-2.059, 7.329, -7.298], [0.0, 10.334, -5.22], [2.088, 3.055, -5.22], [0.0, 4.429, -5.22], [-2.088, 3.055, -5.22], [0.0, 11.708, -3.132], [-2.088, 7.381, -3.132], [0.0, 5.803, -3.132], [2.088, 7.381, -3.132], [0.0, 10.334, -1.044], [2.088, 3.055, -1.044], [0.0, 4.429, -1.044], [-2.088, 3.055, -1.044], [0.0, 11.708, 1.044], [-2.088, 7.381, 1.044], [0.0, 5.803, 1.044], [2.088, 7.381, 1.044], [0.0, 10.334, 3.132], [2.088, 3.055, 3.132], [0.0, 4.429, 3.132], [-2.088, 3.055, 3.132], [0.0, 11.708, 5.22], [-2.088, 7.381, 5.22], [0.0, 5.803, 5.22], [2.088, 7.381, 5.22], [-0.003, 10.322, 7.298], [-0.002, 4.417, 7.298], [2.086, 8.955, 7.306], [-2.09, 8.948, 7.315], [-0.001, 11.713, 9.353], [-0.011, 5.808, 9.353], [2.082, 7.368, 9.401], [-2.093, 7.383, 9.429], [-0.016, 10.33, 11.426], [0.005, 4.425, 11.426], [2.083, 8.976, 11.465], [-2.093, 8.934, 11.547], [-0.028, 11.572, 13.528], [0.013, 5.666, 13.529], [-2.095, 7.471, 13.756], [2.08, 7.678, 13.766], [2.085, 5.325, 14.911], [-0.04, 1.33, 15.839], [0.027, 7.236, 15.841], [0.021, 4.346, 15.833], [-0.029, 10.25, 15.836], [-2.092, 8.871, 15.907], [2.085, 8.951, 15.967], [-0.01, 3.05, 17.888], [0.002, 8.957, 17.893], [2.086, 4.687, 17.824], [-2.087, 4.689, 17.865], [-2.09, 7.584, 18.01], [2.084, 7.599, 18.05], [-4.178, 6.122, 18.122], [0.001, 6.124, 18.125], [-2.092, 6.073, 20.101], [2.084, 6.063, 20.072], [-0.004, 7.604, 20.153], [0.002, 1.699, 20.149], [-2.089, 9.129, 20.054], [-2.087, 3.226, 20.108], [0.0, 10.518, 20.097], [-0.004, 4.615, 20.099], [-0.005, 9.081, 22.262], [-0.002, 3.173, 22.251], [-2.09, 4.652, 22.274], [2.089, 4.639, 22.236], [-4.183, 6.121, 22.243], [0.008, 6.129, 22.258], [-2.088, 7.59, 22.255], [2.086, 7.602, 22.254], [-2.084, 6.042, 24.492], [2.078, 6.079, 24.381], [-0.007, 7.606, 24.364], [0.008, 1.672, 24.345], [-2.094, 9.121, 24.394], [-2.08, 3.225, 24.453], [-0.003, 10.537, 24.426], [0.001, 4.628, 24.41]]}, "structure_relaxed_in_r2scan": {"lattice_angstrom": [[4.176, 5.905, 0.0], [-4.176, 5.905, 0.0], [0.14, -0.003, 42.458]], "species": ["Ga", "Ga", "Ni", "Ni", "Ni", "Sc", "Sc", "Ni", "Ga", "Ni", "Ga", "Sc", "Sc", "Ga", "Sc", "Sb", "Ga", "Sb", "As", "As", "Ga", "Ga", "Ga", "Ga", "Sb", "Sb", "As", "Ga", "As", "Ga", "Ga", "Sb", "Ga", "Sb", "As", "Ga", "As", "Ga", "Ga", "Sb", "Ga", "Sb", "As", "Ga", "As", "Ga", "Ga", "Sb", "Ga", "Sb", "As", "As", "Ga", "Ga", "Ga", "Ga", "Sb", "Sb", "As", "As", "Ga", "Ga", "Ga", "Ga", "Sb", "Sb", "Ni", "Sc", "Sc", "Ga", "Ga", "Ni", "Ni", "Ni", "Ni", "Sc", "Sc", "Ga", "Ga", "Ni", "Ni", "Ni", "Ni", "Sc", "Sc", "Ni", "Ni", "Ga", "Ga", "Ni", "Ni", "Sc", "Sc", "Ni", "Ni", "Ga", "Ga", "Ni", "Ni", "Sc", "Sc", "Ni", "Ni", "Ga", "Ga"], "cartesian_positions_angstrom": [[1.954, 7.576, -15.976], [-2.221, 7.546, -15.927], [-0.156, 6.137, -15.957], [-0.133, 12.036, -15.897], [-0.079, 2.978, -15.888], [1.964, 4.675, -15.837], [-2.243, 4.596, -15.733], [-0.182, 8.898, -15.826], [-0.017, 4.532, -13.952], [-2.212, 8.937, -13.842], [-0.285, 10.446, -13.773], [-0.198, 1.555, -13.7], [-0.036, 7.352, -13.689], [-2.18, 3.599, -13.149], [1.6, 4.588, -11.759], [-2.057, 7.489, -11.655], [0.073, 11.694, -11.447], [1.915, 7.469, -11.428], [0.018, 4.526, -9.454], [-0.054, 10.352, -9.362], [2.131, 9.062, -9.363], [-2.176, 8.883, -9.352], [0.042, 5.752, -7.326], [-0.035, 11.733, -7.286], [2.068, 7.416, -7.314], [-2.064, 7.325, -7.291], [0.0, 10.334, -5.22], [2.088, 3.055, -5.22], [0.0, 4.429, -5.22], [-2.088, 3.055, -5.22], [0.0, 11.708, -3.132], [-2.088, 7.381, -3.132], [0.0, 5.803, -3.132], [2.088, 7.381, -3.132], [0.0, 10.334, -1.044], [2.088, 3.055, -1.044], [0.0, 4.429, -1.044], [-2.088, 3.055, -1.044], [0.0, 11.708, 1.044], [-2.088, 7.381, 1.044], [0.0, 5.803, 1.044], [2.088, 7.381, 1.044], [0.0, 10.334, 3.132], [2.088, 3.055, 3.132], [0.0, 4.429, 3.132], [-2.088, 3.055, 3.132], [0.0, 11.708, 5.22], [-2.088, 7.381, 5.22], [0.0, 5.803, 5.22], [2.088, 7.381, 5.22], [-0.004, 10.323, 7.286], [-0.002, 4.418, 7.286], [2.085, 8.95, 7.31], [-2.091, 8.939, 7.323], [0.001, 11.7, 9.341], [-0.014, 5.795, 9.341], [2.082, 7.359, 9.39], [-2.094, 7.377, 9.425], [-0.013, 10.318, 11.403], [-0.002, 4.414, 11.403], [2.081, 8.96, 11.452], [-2.096, 8.93, 11.548], [-0.044, 11.552, 13.518], [0.025, 5.651, 13.516], [-2.097, 7.466, 13.739], [2.077, 7.715, 13.772], [2.078, 5.36, 14.866], [-0.042, 1.321, 15.838], [0.023, 7.226, 15.843], [0.01, 4.352, 15.832], [-0.03, 10.258, 15.838], [-2.097, 8.89, 15.87], [2.077, 8.947, 15.968], [-0.015, 3.011, 17.836], [-0.004, 8.928, 17.851], [2.073, 4.693, 17.805], [-2.092, 4.694, 17.863], [-2.096, 7.592, 18.008], [2.078, 7.599, 18.062], [-4.182, 6.132, 18.116], [-0.013, 6.144, 18.128], [-2.099, 6.063, 20.102], [2.079, 6.058, 20.037], [-0.015, 7.631, 20.15], [0.0, 1.724, 20.137], [-2.1, 9.184, 20.009], [-2.094, 3.267, 20.122], [-0.006, 10.536, 20.1], [-0.011, 4.635, 20.106], [-0.001, 9.063, 22.292], [-0.002, 3.134, 22.283], [-2.084, 4.662, 22.3], [2.08, 4.652, 22.236], [-4.184, 6.171, 22.211], [0.003, 6.192, 22.234], [-2.09, 7.607, 22.263], [2.086, 7.606, 22.267], [-2.072, 5.951, 24.593], [2.085, 6.033, 24.427], [-0.019, 7.584, 24.398], [0.026, 1.646, 24.38], [-2.092, 9.158, 24.388], [-2.078, 3.228, 24.478], [0.002, 10.52, 24.45], [0.006, 4.606, 24.434]]}}, {"contact_face": "(100)", "contact_strains_percent": [4.6, -1.4], "area_angstrom2": 74.0, "formula": "As18Ga54Ni32Sb18Sc21", "electron_barrier_eV": -0.13, "hole_barrier_eV": 0.54, "interface_energy_J_per_m2": 0.26, "rough_electron_barriers_at_the_semiconductors_upper_and_lower_faces_from_the_field_in_its_middle_eV": [-0.19, -0.08], "depth_of_the_deepest_atom_whose_bonding_differs_from_the_bulks_angstrom": 4.1, "k_mesh": [4, 2, 1], "largest_force_eV_per_angstrom": 0.083, "relaxation_settled": true, "thickest_mixed_layer_angstrom": 1.5, "contact_atoms": 73, "contact_atoms_over_3.6_angstrom_from_the_semiconductors": 53, "structure_from_the_learned_potential": {"lattice_angstrom": [[0.0, 5.905, 0.0], [-12.527, 0.0, 0.0], [5.009, -2.16, 38.561]], "species": ["Sc", "Sc", "Ga", "Ga", "Sc", "Sc", "Ga", "Ga", "Ni", "Ni", "Ni", "Ni", "Ni", "Ni", "Ni", "Ni", "Ga", "Ga", "Ga", "Ga", "Sc", "Sc", "Sc", "Sc", "Ga", "Ga", "Ga", "Sb", "Sb", "Ga", "Sb", "As", "As", "Ga", "Ga", "As", "Ga", "Ga", "Ga", "Ga", "Sb", "Sb", "Sb", "As", "Ga", "As", "Ga", "As", "Ga", "Ga", "Sb", "Ga", "Sb", "Ga", "Sb", "As", "Ga", "As", "Ga", "As", "Ga", "Ga", "Sb", "Ga", "Sb", "Ga", "Sb", "As", "Ga", "As", "Ga", "As", "Ga", "Ga", "Sb", "Ga", "Sb", "Ga", "Sb", "As", "As", "As", "Ga", "Ga", "Ga", "Ga", "Ga", "Ga", "Sb", "Sb", "Sc", "Sb", "As", "As", "As", "Sc", "Sc", "Sc", "Sc", "Ga", "Ga", "Ga", "Ga", "Ni", "Ni", "Ni", "Ni", "Ni", "Ni", "Ni", "Ni", "Ga", "Ga", "Ga", "Ga", "Sc", "Sc", "Sc", "Sc", "Ni", "Ni", "Ni", "Ni", "Ni", "Ni", "Ni", "Ni", "Sc", "Ga", "Sc", "Ga", "Sc", "Ga", "Sc", "Ga", "Ni", "Ni", "Ni", "Ni", "Ni", "Ni", "Ni", "Ni"], "cartesian_positions_angstrom": [[-9.816, 2.089, -17.168], [-0.424, 5.063, -17.145], [-0.379, 2.118, -17.094], [-9.863, 5.042, -17.1], [-3.624, 2.128, -16.968], [-6.613, 5.041, -16.946], [-6.687, 2.09, -17.007], [-3.524, 5.062, -16.965], [-11.383, 0.625, -15.679], [-1.835, 0.703, -15.642], [-8.398, 0.568, -15.634], [-11.376, 3.573, -15.659], [-8.399, 3.598, -15.618], [-1.856, 3.552, -15.573], [-5.037, 0.57, -15.389], [-4.967, 3.788, -15.185], [-9.882, 2.119, -14.379], [-0.294, 5.025, -14.317], [-3.394, 2.17, -14.195], [-7.007, 5.004, -14.141], [-6.821, 2.038, -14.119], [-3.165, 5.207, -13.924], [-9.922, 5.088, -13.933], [-0.315, 2.09, -13.92], [-5.159, 3.772, -12.722], [-0.053, 5.617, -11.796], [-8.157, 5.752, -11.705], [-10.44, 1.501, -11.762], [-2.245, 1.436, -11.658], [-4.31, 5.634, -11.214], [-6.148, 1.624, -11.277], [-0.008, 4.422, -9.551], [-8.338, 4.52, -9.453], [-10.398, 3.074, -9.538], [-2.108, 3.023, -9.459], [-4.158, 4.408, -9.144], [-6.297, 3.156, -9.193], [-12.506, 5.764, -7.366], [-8.395, 5.808, -7.304], [-4.142, 5.875, -7.195], [-10.455, 1.51, -7.391], [-2.035, 1.481, -7.338], [-6.292, 1.447, -7.247], [-8.351, 4.429, -5.22], [-10.439, 3.055, -5.22], [-4.176, 4.429, -5.22], [-6.264, 3.055, -5.22], [-12.527, 4.429, -5.22], [-2.088, 3.055, -5.22], [-8.351, 5.803, -3.132], [-10.439, 1.476, -3.132], [-4.176, 5.803, -3.132], [-6.264, 1.476, -3.132], [-12.527, 5.803, -3.132], [-2.088, 1.476, -3.132], [-8.351, 4.429, -1.044], [-10.439, 3.055, -1.044], [-4.176, 4.429, -1.044], [-6.264, 3.055, -1.044], [-12.527, 4.429, -1.044], [-2.088, 3.055, -1.044], [-8.351, 5.803, 1.044], [-10.439, 1.476, 1.044], [-4.176, 5.803, 1.044], [-6.264, 1.476, 1.044], [-12.527, 5.803, 1.044], [-2.088, 1.476, 1.044], [-8.351, 4.429, 3.132], [-10.439, 3.055, 3.132], [-4.176, 4.429, 3.132], [-6.264, 3.055, 3.132], [-12.527, 4.429, 3.132], [-2.088, 3.055, 3.132], [-8.351, 5.803, 5.22], [-10.439, 1.476, 5.22], [-4.176, 5.803, 5.22], [-6.264, 1.476, 5.22], [-12.527, 5.803, 5.22], [-2.088, 1.476, 5.22], [-12.519, 4.417, 7.246], [-4.169, 4.375, 7.234], [-8.356, 4.446, 7.294], [-2.032, 3.037, 7.353], [-6.306, 2.924, 7.366], [-10.454, 2.998, 7.398], [-3.935, 6.046, 9.033], [-0.071, 5.861, 9.212], [-8.565, 5.944, 9.283], [-10.587, 1.572, 9.644], [-2.0, 1.73, 9.662], [-6.159, 4.369, 9.752], [-6.18, 1.443, 9.775], [-8.542, 3.869, 10.742], [-3.743, 4.546, 11.001], [-12.489, 4.416, 11.274], [-10.694, 2.88, 12.345], [-1.866, 5.954, 12.388], [-7.935, 5.83, 12.586], [-4.898, 2.765, 12.575], [-1.679, 2.89, 12.776], [-11.041, 5.871, 12.873], [-4.884, 5.765, 12.896], [-7.872, 2.937, 13.007], [-0.172, 4.409, 13.941], [-0.096, 1.447, 14.038], [-3.262, 1.445, 14.103], [-9.483, 1.385, 14.162], [-6.396, 1.379, 14.224], [-6.353, 4.361, 14.255], [-3.18, 4.318, 14.201], [-9.526, 4.415, 14.275], [-1.636, 5.85, 15.53], [-11.12, 2.909, 15.536], [-4.776, 2.894, 15.626], [-7.949, 5.831, 15.65], [-1.629, 2.895, 15.619], [-11.145, 5.856, 15.654], [-4.75, 5.847, 15.68], [-7.957, 2.88, 15.725], [-3.167, 1.43, 17.09], [-0.119, 1.438, 17.094], [-0.122, 4.362, 17.141], [-9.592, 4.38, 17.102], [-9.584, 1.406, 17.102], [-6.356, 1.395, 17.121], [-6.354, 4.375, 17.13], [-3.155, 4.356, 17.11], [-4.766, 2.886, 18.546], [-1.64, 2.893, 18.602], [-1.658, 5.849, 18.586], [-11.114, 5.85, 18.602], [-11.083, 2.896, 18.595], [-7.992, 2.894, 18.564], [-7.983, 5.845, 18.549], [-4.739, 5.843, 18.551], [-3.176, 4.311, 20.064], [-0.109, 4.368, 20.1], [-0.12, 1.423, 20.064], [-9.569, 1.386, 20.071], [-9.573, 4.423, 20.073], [-6.374, 4.366, 19.942], [-6.379, 1.413, 19.954], [-3.17, 1.456, 20.072]]}, "structure_relaxed_in_r2scan": {"lattice_angstrom": [[0.0, 5.905, 0.0], [-12.527, 0.0, 0.0], [5.028, -2.151, 38.579]], "species": ["Sc", "Sc", "Ga", "Ga", "Sc", "Sc", "Ga", "Ga", "Ni", "Ni", "Ni", "Ni", "Ni", "Ni", "Ni", "Ni", "Ga", "Ga", "Ga", "Ga", "Sc", "Sc", "Sc", "Sc", "Ga", "Ga", "Ga", "Sb", "Sb", "Ga", "Sb", "As", "As", "Ga", "Ga", "As", "Ga", "Ga", "Ga", "Ga", "Sb", "Sb", "Sb", "As", "Ga", "As", "Ga", "As", "Ga", "Ga", "Sb", "Ga", "Sb", "Ga", "Sb", "As", "Ga", "As", "Ga", "As", "Ga", "Ga", "Sb", "Ga", "Sb", "Ga", "Sb", "As", "Ga", "As", "Ga", "As", "Ga", "Ga", "Sb", "Ga", "Sb", "Ga", "Sb", "As", "As", "As", "Ga", "Ga", "Ga", "Ga", "Ga", "Ga", "Sb", "Sb", "Sc", "Sb", "As", "As", "As", "Sc", "Sc", "Sc", "Sc", "Ga", "Ga", "Ga", "Ga", "Ni", "Ni", "Ni", "Ni", "Ni", "Ni", "Ni", "Ni", "Ga", "Ga", "Ga", "Ga", "Sc", "Sc", "Sc", "Sc", "Ni", "Ni", "Ni", "Ni", "Ni", "Ni", "Ni", "Ni", "Sc", "Ga", "Sc", "Ga", "Sc", "Ga", "Sc", "Ga", "Ni", "Ni", "Ni", "Ni", "Ni", "Ni", "Ni", "Ni"], "cartesian_positions_angstrom": [[-9.823, 2.08, -17.186], [-0.446, 5.067, -17.145], [-0.374, 2.122, -17.1], [-9.882, 5.036, -17.102], [-3.683, 2.137, -16.914], [-6.587, 5.015, -16.908], [-6.711, 2.079, -16.984], [-3.545, 5.056, -16.919], [-11.389, 0.624, -15.716], [-1.828, 0.744, -15.639], [-8.422, 0.54, -15.64], [-11.373, 3.574, -15.685], [-8.427, 3.614, -15.621], [-1.839, 3.51, -15.563], [-5.03, 0.532, -15.329], [-4.974, 3.818, -15.126], [-9.882, 2.119, -14.395], [-0.304, 5.016, -14.326], [-3.395, 2.174, -14.163], [-7.022, 4.99, -14.128], [-6.848, 2.036, -14.138], [-3.141, 5.2, -13.914], [-9.946, 5.079, -13.922], [-0.3, 2.078, -13.914], [-5.173, 3.778, -12.709], [-0.045, 5.626, -11.811], [-8.143, 5.709, -11.711], [-10.419, 1.518, -11.774], [-2.228, 1.454, -11.643], [-4.306, 5.647, -11.222], [-6.155, 1.614, -11.299], [-0.001, 4.438, -9.556], [-8.337, 4.522, -9.439], [-10.397, 3.078, -9.549], [-2.098, 3.037, -9.455], [-4.157, 4.411, -9.145], [-6.295, 3.148, -9.218], [-12.504, 5.763, -7.374], [-8.395, 5.814, -7.306], [-4.137, 5.873, -7.203], [-10.454, 1.517, -7.392], [-2.03, 1.485, -7.334], [-6.286, 1.451, -7.255], [-8.351, 4.429, -5.22], [-10.439, 3.055, -5.22], [-4.176, 4.429, -5.22], [-6.264, 3.055, -5.22], [-12.527, 4.429, -5.22], [-2.088, 3.055, -5.22], [-8.351, 5.803, -3.132], [-10.439, 1.476, -3.132], [-4.176, 5.803, -3.132], [-6.264, 1.476, -3.132], [-12.527, 5.803, -3.132], [-2.088, 1.476, -3.132], [-8.351, 4.429, -1.044], [-10.439, 3.055, -1.044], [-4.176, 4.429, -1.044], [-6.264, 3.055, -1.044], [-12.527, 4.429, -1.044], [-2.088, 3.055, -1.044], [-8.351, 5.803, 1.044], [-10.439, 1.476, 1.044], [-4.176, 5.803, 1.044], [-6.264, 1.476, 1.044], [-12.527, 5.803, 1.044], [-2.088, 1.476, 1.044], [-8.351, 4.429, 3.132], [-10.439, 3.055, 3.132], [-4.176, 4.429, 3.132], [-6.264, 3.055, 3.132], [-12.527, 4.429, 3.132], [-2.088, 3.055, 3.132], [-8.351, 5.803, 5.22], [-10.439, 1.476, 5.22], [-4.176, 5.803, 5.22], [-6.264, 1.476, 5.22], [-12.527, 5.803, 5.22], [-2.088, 1.476, 5.22], [-12.519, 4.41, 7.222], [-4.184, 4.389, 7.228], [-8.349, 4.446, 7.294], [-2.048, 3.055, 7.342], [-6.309, 2.906, 7.366], [-10.446, 3.007, 7.402], [-3.957, 6.056, 9.047], [-0.087, 5.859, 9.19], [-8.582, 5.935, 9.298], [-10.608, 1.578, 9.629], [-2.005, 1.728, 9.628], [-6.136, 4.376, 9.737], [-6.22, 1.459, 9.805], [-8.495, 3.841, 10.756], [-3.761, 4.544, 11.005], [-12.477, 4.439, 11.251], [-10.693, 2.893, 12.337], [-1.871, 5.949, 12.381], [-7.904, 5.841, 12.591], [-4.93, 2.754, 12.584], [-1.676, 2.892, 12.786], [-11.03, 5.886, 12.811], [-4.885, 5.775, 12.906], [-7.887, 2.941, 13.044], [-0.161, 4.422, 13.979], [-0.097, 1.446, 14.028], [-3.246, 1.468, 14.127], [-9.483, 1.351, 14.17], [-6.411, 1.372, 14.275], [-6.353, 4.36, 14.325], [-3.2, 4.3, 14.175], [-9.521, 4.435, 14.286], [-1.64, 5.858, 15.514], [-11.119, 2.904, 15.526], [-4.766, 2.893, 15.629], [-7.963, 5.83, 15.657], [-1.601, 2.918, 15.613], [-11.175, 5.845, 15.639], [-4.73, 5.85, 15.696], [-7.976, 2.875, 15.75], [-3.127, 1.439, 17.07], [-0.115, 1.45, 17.116], [-0.117, 4.357, 17.192], [-9.626, 4.38, 17.116], [-9.62, 1.401, 17.091], [-6.359, 1.387, 17.14], [-6.353, 4.379, 17.154], [-3.125, 4.357, 17.128], [-4.731, 2.879, 18.55], [-1.624, 2.893, 18.626], [-1.66, 5.85, 18.615], [-11.122, 5.853, 18.623], [-11.085, 2.892, 18.635], [-8.022, 2.889, 18.585], [-8.019, 5.85, 18.561], [-4.718, 5.845, 18.563], [-3.148, 4.267, 20.101], [-0.104, 4.373, 20.157], [-0.121, 1.409, 20.054], [-9.594, 1.366, 20.159], [-9.602, 4.462, 20.113], [-6.37, 4.362, 19.922], [-6.383, 1.42, 19.944], [-3.144, 1.49, 20.132]]}}, {"contact_face": "(110)", "contact_strains_percent": [-1.4, -1.4], "area_angstrom2": 74.0, "formula": "As21Ga59Ni39Sb18Sc23", "electron_barrier_eV": -0.08, "hole_barrier_eV": 0.49, "interface_energy_J_per_m2": 0.39, "k_mesh": [4, 4, 1], "largest_force_eV_per_angstrom": 0.043, "relaxation_settled": true, "thickest_mixed_layer_angstrom": 1.1, "contact_atoms": 83, "contact_atoms_over_3.6_angstrom_from_the_semiconductors": 59, "structure_from_the_learned_potential": {"lattice_angstrom": [[4.176, 5.905, 0.0], [-8.351, 5.905, 0.0], [-0.191, -0.166, 41.966]], "species": ["Sc", "Ga", "Ga", "Ga", "Ni", "Sc", "Ni", "Sc", "Ni", "Ni", "Ni", "Ni", "Ga", "Ga", "Ni", "Ni", "Ga", "Ni", "Ni", "Sc", "Sc", "Sc", "Ga", "As", "Sc", "Ga", "As", "As", "Sb", "Sb", "Ga", "Ga", "Sb", "Ga", "As", "As", "Ga", "Ga", "As", "Ga", "Ga", "Ga", "Ga", "Sb", "Sb", "Sb", "As", "Ga", "As", "Ga", "As", "Ga", "Ga", "Sb", "Ga", "Sb", "Ga", "Sb", "As", "Ga", "As", "Ga", "As", "Ga", "Ga", "Sb", "Ga", "Sb", "Ga", "Sb", "As", "Ga", "As", "Ga", "As", "Ga", "Ga", "Sb", "Ga", "Sb", "Ga", "Sb", "As", "As", "As", "Ga", "Ga", "Ga", "Ga", "Ga", "Ga", "Sb", "Sb", "Sb", "As", "As", "Sc", "As", "Ga", "Ga", "Ga", "Sc", "Sc", "Sc", "Ni", "Ni", "Ni", "Ga", "Ni", "Ni", "Ga", "Ga", "Ni", "Ni", "Ni", "Ni", "Ni", "Sc", "Ni", "Ga", "Sc", "Sc", "Ga", "Ga", "Ga", "Ga", "Ga", "Sc", "Sc", "Sc", "Ni", "Ni", "Ni", "Ni", "Ni", "Ni", "Ga", "Ga", "Ga", "Sc", "Sc", "Sc", "Ni", "Ni", "Ni", "Ni", "Ni", "Ni", "Ga", "Ga", "Ga", "Sc", "Sc", "Sc", "Ni", "Ni", "Ni", "Ni", "Ni", "Ni"], "cartesian_positions_angstrom": [[2.84, 5.41, -17.708], [-6.911, 6.384, -17.666], [-1.284, 8.418, -17.638], [0.05, 4.469, -17.604], [-4.788, 4.898, -17.662], [-4.216, 7.424, -17.6], [-1.962, 5.999, -17.615], [-2.616, 3.464, -17.495], [-3.324, 9.858, -17.595], [0.683, 6.899, -17.547], [-6.391, 8.864, -17.554], [-0.506, 1.952, -17.512], [-3.446, 5.585, -15.71], [-4.841, 9.34, -15.682], [-2.618, 7.966, -15.649], [1.478, 4.861, -15.607], [2.121, 7.248, -15.602], [-4.282, 11.756, -15.55], [0.092, 8.86, -15.451], [-6.162, 4.725, -15.472], [-0.651, 6.352, -15.332], [0.827, 2.312, -15.18], [-2.086, 3.165, -13.835], [0.088, 4.399, -13.612], [-4.15, 7.553, -13.588], [-1.634, 8.732, -13.583], [-3.898, 10.428, -13.518], [-4.083, 4.643, -13.376], [-6.358, 7.573, -11.738], [2.075, 7.422, -11.651], [0.092, 5.687, -11.488], [-4.164, 11.767, -11.442], [-2.012, 7.334, -11.37], [-4.331, 5.921, -11.168], [-4.178, 10.369, -9.39], [0.011, 4.402, -9.376], [-6.247, 8.963, -9.482], [-2.056, 2.998, -9.478], [-4.149, 4.407, -9.287], [-2.1, 9.02, -9.349], [0.007, 5.799, -7.304], [-4.172, 11.721, -7.294], [-4.182, 5.834, -7.25], [-6.263, 7.404, -7.353], [2.088, 7.387, -7.332], [-2.083, 7.381, -7.305], [-4.176, 4.429, -5.22], [-2.088, 8.96, -5.22], [-4.176, 10.334, -5.22], [2.088, 3.055, -5.22], [0.0, 4.429, -5.22], [-2.088, 3.055, -5.22], [-4.176, 5.803, -3.132], [-2.088, 7.381, -3.132], [-4.176, 11.708, -3.132], [-6.264, 7.381, -3.132], [0.0, 5.803, -3.132], [2.088, 7.381, -3.132], [-4.176, 4.429, -1.044], [-2.088, 8.96, -1.044], [-4.176, 10.334, -1.044], [2.088, 3.055, -1.044], [0.0, 4.429, -1.044], [-2.088, 3.055, -1.044], [-4.176, 5.803, 1.044], [-2.088, 7.381, 1.044], [-4.176, 11.708, 1.044], [-6.264, 7.381, 1.044], [0.0, 5.803, 1.044], [2.088, 7.381, 1.044], [-4.176, 4.429, 3.132], [-2.088, 8.96, 3.132], [-4.176, 10.334, 3.132], [2.088, 3.055, 3.132], [0.0, 4.429, 3.132], [-2.088, 3.055, 3.132], [-4.176, 5.803, 5.22], [-2.088, 7.381, 5.22], [-4.176, 11.708, 5.22], [-6.264, 7.381, 5.22], [0.0, 5.803, 5.22], [2.088, 7.381, 5.22], [-4.206, 4.43, 7.275], [-0.002, 4.385, 7.304], [-4.156, 10.361, 7.298], [-2.118, 3.08, 7.276], [-2.091, 8.969, 7.287], [-6.239, 8.943, 7.364], [-3.981, 11.882, 9.259], [-4.315, 5.855, 9.284], [-0.1, 5.671, 9.406], [-2.126, 7.319, 9.34], [2.038, 7.364, 9.412], [-6.198, 7.656, 9.67], [-4.337, 4.429, 11.32], [-3.71, 10.674, 11.461], [2.157, 5.436, 11.571], [-0.236, 4.258, 11.614], [-2.014, 8.566, 11.61], [-2.526, 2.838, 11.744], [-4.714, 6.975, 12.67], [0.949, 1.945, 12.554], [-0.706, 6.286, 13.521], [-2.018, 10.506, 13.543], [3.978, 5.795, 13.59], [0.005, 8.75, 13.814], [-1.376, 3.778, 13.691], [-4.928, 9.333, 13.7], [-2.716, 7.85, 13.713], [1.175, 4.336, 13.745], [2.008, 7.23, 13.812], [-3.342, 5.197, 13.864], [-0.124, 2.063, 14.937], [-3.537, 9.727, 15.673], [0.488, 6.757, 15.829], [-6.341, 8.792, 15.724], [-2.098, 5.849, 15.822], [-4.318, 7.23, 15.676], [-4.899, 4.723, 15.816], [-1.476, 8.269, 15.804], [2.699, 5.423, 15.804], [-2.698, 3.222, 15.878], [-7.046, 6.221, 15.78], [-0.099, 4.37, 15.869], [-3.579, 5.293, 17.915], [-4.998, 9.214, 17.846], [1.938, 7.222, 18.023], [-0.813, 6.288, 17.991], [-2.195, 10.201, 17.912], [0.517, 2.292, 17.782], [1.294, 4.775, 17.943], [-0.073, 8.759, 17.929], [-5.666, 6.783, 17.862], [-4.314, 11.626, 17.995], [-1.519, 3.828, 18.066], [-2.955, 7.74, 17.863], [-7.069, 6.263, 20.033], [-0.126, 4.29, 20.09], [-1.513, 8.238, 20.074], [-4.302, 7.264, 20.033], [2.658, 5.261, 20.079], [-2.91, 3.3, 20.125], [-2.218, 5.776, 20.097], [-3.584, 9.72, 20.036], [-0.768, 1.84, 20.021], [0.557, 6.745, 20.136], [-4.992, 4.788, 20.044], [-6.452, 8.697, 19.966], [1.985, 7.248, 22.25], [-3.6, 5.282, 22.228], [-5.016, 9.194, 22.189], [0.57, 2.316, 22.195], [-0.822, 6.284, 22.216], [-2.204, 10.174, 22.168], [-5.677, 6.741, 22.162], [1.25, 4.784, 22.163], [-0.035, 8.748, 22.323], [-2.98, 7.713, 22.206], [-4.294, 11.655, 22.165], [-1.539, 3.807, 22.276]]}, "structure_relaxed_in_r2scan": {"lattice_angstrom": [[4.176, 5.905, 0.0], [-8.351, 5.905, 0.0], [-0.248, -0.174, 41.997]], "species": ["Sc", "Ga", "Ga", "Ga", "Ni", "Sc", "Ni", "Sc", "Ni", "Ni", "Ni", "Ni", "Ga", "Ga", "Ni", "Ni", "Ga", "Ni", "Ni", "Sc", "Sc", "Sc", "Ga", "As", "Sc", "Ga", "As", "As", "Sb", "Sb", "Ga", "Ga", "Sb", "Ga", "As", "As", "Ga", "Ga", "As", "Ga", "Ga", "Ga", "Ga", "Sb", "Sb", "Sb", "As", "Ga", "As", "Ga", "As", "Ga", "Ga", "Sb", "Ga", "Sb", "Ga", "Sb", "As", "Ga", "As", "Ga", "As", "Ga", "Ga", "Sb", "Ga", "Sb", "Ga", "Sb", "As", "Ga", "As", "Ga", "As", "Ga", "Ga", "Sb", "Ga", "Sb", "Ga", "Sb", "As", "As", "As", "Ga", "Ga", "Ga", "Ga", "Ga", "Ga", "Sb", "Sb", "Sb", "As", "As", "Sc", "As", "Ga", "Ga", "Ga", "Sc", "Sc", "Sc", "Ni", "Ni", "Ni", "Ga", "Ni", "Ni", "Ga", "Ga", "Ni", "Ni", "Ni", "Ni", "Ni", "Sc", "Ni", "Ga", "Sc", "Sc", "Ga", "Ga", "Ga", "Ga", "Ga", "Sc", "Sc", "Sc", "Ni", "Ni", "Ni", "Ni", "Ni", "Ni", "Ga", "Ga", "Ga", "Sc", "Sc", "Sc", "Ni", "Ni", "Ni", "Ni", "Ni", "Ni", "Ga", "Ga", "Ga", "Sc", "Sc", "Sc", "Ni", "Ni", "Ni", "Ni", "Ni", "Ni"], "cartesian_positions_angstrom": [[2.849, 5.29, -17.7], [-6.899, 6.337, -17.69], [-1.236, 8.406, -17.656], [0.073, 4.502, -17.655], [-4.746, 4.88, -17.655], [-4.323, 7.474, -17.613], [-1.991, 6.022, -17.669], [-2.541, 3.437, -17.463], [-3.236, 9.842, -17.598], [0.755, 6.877, -17.604], [-6.631, 8.741, -17.101], [-0.49, 1.891, -17.451], [-3.409, 5.584, -15.751], [-4.807, 9.321, -15.655], [-2.629, 7.953, -15.692], [1.473, 4.84, -15.554], [2.116, 7.196, -15.585], [-4.29, 11.716, -15.484], [0.095, 8.87, -15.463], [-6.147, 4.731, -15.47], [-0.636, 6.337, -15.4], [0.791, 2.214, -14.909], [-2.12, 3.188, -13.864], [0.053, 4.441, -13.582], [-4.107, 7.526, -13.621], [-1.58, 8.687, -13.613], [-3.874, 10.353, -13.483], [-4.105, 4.673, -13.374], [-6.362, 7.56, -11.744], [2.055, 7.436, -11.664], [0.074, 5.698, -11.462], [-4.187, 11.758, -11.456], [-2.0, 7.367, -11.366], [-4.308, 5.932, -11.182], [-4.196, 10.386, -9.38], [0.002, 4.407, -9.357], [-6.26, 8.97, -9.501], [-2.074, 3.01, -9.487], [-4.154, 4.435, -9.277], [-2.107, 9.048, -9.36], [0.004, 5.803, -7.299], [-4.178, 11.729, -7.288], [-4.178, 5.846, -7.244], [-6.265, 7.413, -7.362], [2.082, 7.399, -7.334], [-2.078, 7.402, -7.312], [-4.176, 4.429, -5.22], [-2.088, 8.96, -5.22], [-4.176, 10.334, -5.22], [2.088, 3.055, -5.22], [0.0, 4.429, -5.22], [-2.088, 3.055, -5.22], [-4.176, 5.803, -3.132], [-2.088, 7.381, -3.132], [-4.176, 11.708, -3.132], [-6.264, 7.381, -3.132], [0.0, 5.803, -3.132], [2.088, 7.381, -3.132], [-4.176, 4.429, -1.044], [-2.088, 8.96, -1.044], [-4.176, 10.334, -1.044], [2.088, 3.055, -1.044], [0.0, 4.429, -1.044], [-2.088, 3.055, -1.044], [-4.176, 5.803, 1.044], [-2.088, 7.381, 1.044], [-4.176, 11.708, 1.044], [-6.264, 7.381, 1.044], [0.0, 5.803, 1.044], [2.088, 7.381, 1.044], [-4.176, 4.429, 3.132], [-2.088, 8.96, 3.132], [-4.176, 10.334, 3.132], [2.088, 3.055, 3.132], [0.0, 4.429, 3.132], [-2.088, 3.055, 3.132], [-4.176, 5.803, 5.22], [-2.088, 7.381, 5.22], [-4.176, 11.708, 5.22], [-6.264, 7.381, 5.22], [0.0, 5.803, 5.22], [2.088, 7.381, 5.22], [-4.206, 4.436, 7.26], [-0.005, 4.382, 7.285], [-4.16, 10.364, 7.291], [-2.124, 3.079, 7.281], [-2.095, 8.968, 7.296], [-6.242, 8.942, 7.367], [-4.002, 11.871, 9.276], [-4.31, 5.866, 9.267], [-0.085, 5.672, 9.394], [-2.11, 7.321, 9.338], [2.046, 7.367, 9.419], [-6.209, 7.648, 9.648], [-4.353, 4.442, 11.284], [-3.737, 10.654, 11.464], [2.139, 5.422, 11.587], [-0.264, 4.255, 11.6], [-1.961, 8.52, 11.631], [-2.576, 2.819, 11.739], [-4.707, 6.948, 12.692], [0.98, 1.951, 12.519], [-0.691, 6.255, 13.557], [-1.992, 10.515, 13.517], [4.015, 5.829, 13.579], [0.017, 8.736, 13.771], [-1.399, 3.739, 13.665], [-4.926, 9.345, 13.678], [-2.728, 7.858, 13.711], [1.167, 4.263, 13.729], [2.0, 7.204, 13.803], [-3.324, 5.182, 13.91], [-0.122, 2.056, 14.923], [-3.51, 9.727, 15.626], [0.494, 6.726, 15.877], [-6.346, 8.792, 15.717], [-2.099, 5.843, 15.877], [-4.314, 7.249, 15.663], [-4.895, 4.718, 15.795], [-1.452, 8.264, 15.798], [2.71, 5.438, 15.792], [-2.671, 3.183, 15.877], [-7.035, 6.22, 15.758], [-0.098, 4.363, 15.839], [-3.585, 5.284, 17.907], [-5.006, 9.215, 17.839], [1.955, 7.23, 18.068], [-0.816, 6.301, 18.025], [-2.179, 10.178, 17.889], [0.504, 2.282, 17.756], [1.291, 4.783, 17.904], [-0.025, 8.757, 17.952], [-5.675, 6.775, 17.815], [-4.296, 11.613, 17.975], [-1.506, 3.828, 18.074], [-2.983, 7.719, 17.828], [-7.08, 6.262, 20.039], [-0.136, 4.312, 20.114], [-1.522, 8.244, 20.086], [-4.324, 7.273, 20.003], [2.654, 5.28, 20.063], [-2.9, 3.308, 20.157], [-2.236, 5.796, 20.11], [-3.563, 9.731, 19.994], [-0.726, 1.874, 20.078], [0.538, 6.778, 20.172], [-5.004, 4.776, 20.03], [-6.506, 8.708, 19.957], [2.023, 7.246, 22.288], [-3.626, 5.261, 22.249], [-5.01, 9.209, 22.116], [0.624, 2.33, 22.31], [-0.862, 6.307, 22.229], [-2.2, 10.135, 22.179], [-5.656, 6.716, 22.086], [1.248, 4.84, 22.141], [0.017, 8.743, 22.393], [-3.071, 7.677, 22.275], [-4.317, 11.642, 22.187], [-1.539, 3.802, 22.302]]}}], "notes_on_the_results": {"notes": ["at electron barriers under 0.19 eV the Fermi level is inside r²SCAN's own conduction band, whose electrons may hold the barrier up", "in 1 of its 3 cells the two crystals have mixed, so the interface isn't abrupt: the barrier there is that of the mixed layer found, and not of the contact's own crystal and face, and the interface energy includes the heat of that reaction, as far as this thin cell and short search let it go", "the search could add or remove atoms at the chemical potentials given, as if from a reservoir, and the interface energy includes what that gained; had the two crystals been their only source, with pure elements left over or the alloy's proportions shifted, the same cells would give 0.80 J/m², or less if those elements reacted in turn"]}, "run_times": ["structure search with the learned potential PET-MAD, 3 runs (105 to 160 atoms): 582 to 802 s each on 16 vCPUs (AMD EPYC).", "r²SCAN relaxation in our DFT code, 3 runs (105 to 160 atoms): 91 to 315 s each on 16 vCPUs (AMD EPYC).", "r²SCAN single point in our DFT code (105 atoms): 539 s on 16 vCPUs (AMD EPYC).", "r²SCAN single point in our DFT code (143 atoms): 166 s on 16 vCPUs (AMD EPYC).", "r²SCAN single point in our DFT code (160 atoms): 285 s on 60 vCPUs (AMD EPYC)."]}